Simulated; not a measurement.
{"material": "amorphous SiO₂/largely crystalline HfO₂ with an oxide layer of 75% Lu and 25% Sn", "family": "dipole layers between amorphous silica and largely crystalline hafnia", "design": {"dopant": "Sn", "codopant": "Lu", "share": 75}, "added_cations_1e14_per_cm2": {"Lu": 5.44, "Sn": 1.81}, "method": "Learned potentials made this structure. NEP89 quenched the two films, and PET-MAD relaxed them, and then, with every mass set to 25 u, melted the middle of the stack at 5000 K, held it at 3200 K for 4.5 ps, cooled it to 1400 K in 9 ps and then to 100 K, and relaxed it. r²SCAN at 500 eV (PAW, Γ point, dipole correction) then relaxed it for up to 12 steps, towards 0.12 eV/Å. Atoms tagged 0 stayed where the potentials put them, and those tagged 2 moved as one body. The undoped stacks' and crystalline oxides' values were calculated beforehand in the DFT code, with the same PAW files. A threshold shift is the vacuum step of a blank, which is the same stack with a layer of HfO₂, less this stack's.", "check_against_measurements": "This method missed its check: for six elements, differences between mean shifts were 0.32 V off, where 0.25 was allowed and predicting no change gives 0.44. That supports a large change's direction, and not its size. The other quantities are unchecked. No measured shift was compared for Lu. No measured shift was compared for Sn.", "limits": "There is no silicon channel, gate metal or fixed charge, and the layer was put at the interface by hand. The potentials have no explicit long-range electrostatics. PET-MAD's energies favour large dipoles more than r²SCAN's do, so it probably exaggerates differences between layers. The slab's free faces can set its gap. The melt's height is fixed by an assumed volume for each oxide, which the added thickness mostly repeats.", "note": "This is one small glass. Its step scatters from glass to glass by 0.6 to 1.2 V, depending on the layer, so only the mean of many is a prediction. A state's shares are as the DFT code divides it among the atoms, and another division would give other shares.", "zero_of_the_shifts": "The blank only adds HfO₂ to HfO₂, which should shift nothing, yet its vacuum step lies 0.26 ± 0.05 V from that of the stack with no layer, for an unknown cause. So the zero of these shifts is unsure by about that much, and those from the blank were mostly more negative than the measured ones.", "threshold_shift_of_all_cells_V": {"mean": -0.332, "standard_error": 0.072, "cells": 120, "mean_from_the_stack_with_no_layer": -0.061}, "r2SCAN": {"vacuum_step_hafnia_less_silica_eV": -1.289, "slab_gap_eV": 2.406, "highest_filled_state_shares": {"O": 0.95, "Si": 0.0, "Hf": 0.04, "Lu": 0.01, "Sn": 0.01}, "lowest_empty_state_shares": {"O": 0.56, "Si": 0.05, "Hf": 0.08, "Lu": 0.04, "Sn": 0.28}, "threshold_shift_V": 0.555, "largest_force_left_eV_per_angstrom": 1.23, "dopants": {"Lu": {"effective_coordination_number": 4.92, "oxygen_bond_angstrom": 2.178, "share_of_its_oxygens_on_Si": 0.35, "share_of_its_oxygens_on_Hf": 0.73}, "Sn": {"effective_coordination_number": 5.29, "oxygen_bond_angstrom": 2.054, "share_of_its_oxygens_on_Si": 0.27, "share_of_its_oxygens_on_Hf": 0.73}}, "Si_O_Si_bridges": 41, "oxygens_on_one_Si": 14, "O_O_bonds": 0}, "structure_from_the_learned_potentials": {"cell_angstrom": [10.5, 10.5, 29.0], "elements": "O O Si O O O O O O O Si O O O Si Si O O Si Si O O Si Si O O Si O Si Si O Si Si Si Si Si O Si Si O Si O Si O O O O O Si O O O O O O Si O O O O O O O Si O O Si O O O O O O Hf Hf Hf O O O Hf O O O O O Hf O O O Hf Hf Hf O O O Hf O O O O O Hf O O O O O O O Hf O O O O Hf O Hf O O Hf Hf O O O Hf O O O O O Hf O Hf Hf Hf Hf O Hf O O O Hf O Hf O O O O Lu Sn Lu O O Lu Lu O O O O Lu O Lu O O Sn", "tags": "101000101101001011110110100000111000111111111010111100001000001000010111221122212111221111121222212112122121221211111212211122222221111211122221111111111111111111111", "positions_angstrom": [[8.975, 8.97, 9.961], [10.096, 2.97, 6.018], [10.357, 9.555, 10.697], [10.276, 7.886, 8.142], [8.275, 9.634, 7.498], [0.673, 5.413, 7.26], [8.36, 5.14, 10.202], [6.567, 9.819, 5.353], [1.242, 6.19, 9.65], [10.067, 0.511, 11.333], [7.968, 6.648, 6.367], [6.546, 4.985, 17.716], [10.433, 0.871, 7.563], [6.603, 4.826, 8.359], [5.39, 5.676, 12.387], [10.237, 1.318, 6.008], [3.075, 10.208, 13.046], [5.734, 9.427, 11.166], [6.244, 10.287, 12.456], [1.512, 4.974, 10.715], [8.426, 7.992, 5.511], [3.484, 1.426, 10.81], [3.642, 1.07, 12.363], [3.906, 7.888, 7.917], [1.752, 5.534, 12.174], [9.047, 0.356, 5.384], [1.273, 0.52, 8.394], [5.052, 3.951, 6.538], [8.095, 9.594, 5.885], [8.754, 8.41, 8.45], [7.645, 0.462, 12.132], [5.248, 7.983, 10.621], [3.118, 2.518, 9.667], [2.573, 0.771, 5.854], [4.541, 2.48, 6.988], [5.128, 10.182, 6.018], [4.633, 7.066, 11.82], [8.876, 1.484, 11.843], [10.475, 8.483, 13.492], [0.355, 9.978, 14.011], [6.813, 5.48, 9.872], [4.252, 4.842, 13.186], [5.363, 5.711, 16.792], [2.76, 4.008, 10.182], [0.193, 4.024, 10.763], [2.347, 10.496, 7.29], [2.863, 2.173, 13.268], [4.578, 6.407, 7.768], [9.295, 3.819, 10.007], [8.552, 2.509, 10.601], [6.473, 7.089, 10.004], [5.864, 4.84, 11.036], [7.896, 7.128, 7.936], [5.435, 1.147, 6.7], [3.135, 2.264, 6.192], [9.962, 4.317, 6.98], [0.735, 7.282, 14.437], [4.354, 2.448, 8.595], [2.32, 7.533, 7.678], [6.473, 6.124, 6.01], [8.878, 5.3, 6.257], [1.109, 0.936, 5.173], [4.177, 8.337, 9.448], [0.96, 6.769, 8.154], [9.624, 3.639, 8.427], [4.681, 8.892, 6.904], [5.628, 5.337, 7.161], [1.779, 1.931, 8.978], [3.78, 10.468, 5.094], [0.385, 8.546, 11.854], [6.609, 6.068, 13.337], [0.988, 9.91, 9.544], [5.755, 5.731, 21.895], [7.01, 2.229, 23.476], [8.469, 3.932, 18.458], [3.339, 0.278, 17.412], [8.478, 5.733, 22.082], [5.756, 2.229, 21.894], [5.718, 0.48, 23.851], [0.789, 9.373, 19.834], [5.716, 7.486, 23.851], [1.478, 4.101, 18.732], [3.067, 2.19, 15.837], [4.435, 4.802, 15.848], [0.463, 3.981, 23.843], [9.594, 7.481, 22.369], [5.243, 1.094, 12.711], [9.758, 7.536, 20.199], [9.917, 2.463, 18.202], [10.368, 6.113, 16.336], [8.56, 7.832, 18.441], [7.012, 9.228, 23.476], [6.46, 2.585, 15.238], [3.23, 2.232, 22.091], [5.758, 9.226, 21.893], [9.592, 3.981, 22.368], [0.464, 0.48, 23.844], [1.815, 0.522, 20.293], [8.48, 9.23, 22.083], [4.5, 4.052, 20.253], [8.787, 7.398, 16.411], [4.342, 7.484, 22.381], [8.239, 0.73, 16.115], [8.159, 7.479, 23.899], [2.904, 3.981, 23.903], [4.48, 7.459, 20.25], [5.716, 3.983, 23.852], [1.887, 1.612, 18.063], [8.157, 3.981, 23.895], [1.755, 9.23, 23.476], [9.897, 4.025, 20.239], [0.462, 7.481, 23.844], [2.443, 10.056, 15.739], [7.326, 9.638, 18.538], [5.753, 5.59, 19.714], [0.431, 2.08, 15.548], [0.774, 2.163, 19.761], [0.506, 5.725, 21.887], [7.172, 4.135, 19.984], [1.756, 5.729, 23.475], [7.011, 5.731, 23.476], [6.137, 9.293, 13.736], [4.947, 0.392, 20.292], [4.828, 1.596, 17.877], [9.593, 0.482, 22.37], [3.228, 9.234, 22.09], [2.904, 0.482, 23.906], [3.228, 5.733, 22.089], [0.503, 2.229, 21.889], [8.159, 0.48, 23.898], [4.344, 0.482, 22.382], [9.805, 0.574, 20.187], [6.322, 1.156, 16.547], [0.526, 5.795, 19.653], [5.738, 9.117, 19.71], [4.344, 3.983, 22.379], [9.412, 5.836, 18.365], [1.66, 0.859, 14.502], [1.816, 7.416, 20.129], [0.505, 9.226, 21.888], [8.476, 2.23, 22.082], [1.757, 2.23, 23.475], [2.902, 7.481, 23.904], [3.065, 7.567, 18.6], [8.931, 8.167, 13.562], [1.423, 4.83, 15.58], [4.489, 9.067, 18.165], [7.334, 2.138, 18.224], [2.438, 5.919, 14.018], [4.052, 8.953, 14.631], [8.935, 0.562, 18.134], [9.242, 2.298, 13.154], [1.279, 6.612, 17.741], [4.519, 3.175, 14.556], [8.842, 2.569, 15.137], [6.952, 7.295, 19.561], [2.11, 9.312, 18.293], [5.863, 7.063, 16.108], [4.926, 10.404, 15.863], [7.273, 7.598, 14.592], [9.236, 4.386, 16.311], [5.686, 2.355, 19.702], [4.382, 6.066, 18.099], [9.982, 9.236, 18.252], [1.598, 3.203, 16.831]]}, "structure_after_r2SCAN": {"cell_angstrom": [10.5, 10.5, 29.0], "elements": "O O Si O O O O O O O Si O O O Si Si O O Si Si O O Si Si O O Si O Si Si O Si Si Si Si Si O Si Si O Si O Si O O O O O Si O O O O O O Si O O O O O O O Si O O Si O O O O O O Hf Hf Hf O O O Hf O O O O O Hf O O O Hf Hf Hf O O O Hf O O O O O Hf O O O O O O O Hf O O O O Hf O Hf O O Hf Hf O O O Hf O O O O O Hf O Hf Hf Hf Hf O Hf O O O Hf O Hf O O O O Lu Sn Lu O O Lu Lu O O O O Lu O Lu O O Sn", "tags": "101000101101001011110110100000111000111111111010111100001000001000010111221122212111221111121222212112122121221211111212211122222221111211122221111111111111111111111", "positions_angstrom": [[8.956, 9.011, 9.947], [10.096, 2.97, 6.018], [10.334, 9.651, 10.601], [10.276, 7.886, 8.142], [8.275, 9.634, 7.498], [0.673, 5.413, 7.26], [8.399, 5.241, 10.168], [6.567, 9.819, 5.353], [1.242, 6.181, 9.65], [10.072, 0.642, 11.164], [7.968, 6.648, 6.367], [6.232, 6.256, 16.924], [10.433, 0.871, 7.563], [6.603, 4.826, 8.359], [5.412, 5.733, 12.346], [10.237, 1.318, 6.008], [3.317, 10.05, 12.916], [5.844, 9.463, 11.157], [6.286, 10.444, 12.364], [1.496, 4.955, 10.697], [8.426, 7.992, 5.511], [3.397, 1.343, 10.736], [3.658, 1.023, 12.27], [3.906, 7.888, 7.917], [1.691, 5.536, 12.167], [9.047, 0.356, 5.384], [1.273, 0.52, 8.394], [5.052, 3.951, 6.538], [8.095, 9.594, 5.885], [8.754, 8.41, 8.45], [7.721, 0.563, 12.15], [5.282, 8.044, 10.6], [3.093, 2.509, 9.632], [2.573, 0.771, 5.854], [4.541, 2.48, 6.988], [5.128, 10.182, 6.018], [4.685, 7.158, 11.843], [8.907, 1.598, 11.743], [10.403, 8.791, 13.362], [0.237, 10.302, 13.873], [6.843, 5.537, 9.833], [4.2, 4.915, 13.037], [4.745, 6.511, 16.34], [2.754, 3.985, 10.211], [0.171, 4.015, 10.757], [2.347, 10.496, 7.29], [2.814, 2.083, 13.178], [4.578, 6.407, 7.768], [9.276, 3.882, 9.976], [8.45, 2.613, 10.557], [6.494, 7.143, 9.99], [5.917, 4.905, 11.022], [7.896, 7.128, 7.936], [5.435, 1.147, 6.7], [3.135, 2.264, 6.192], [9.962, 4.317, 6.98], [0.765, 7.725, 14.309], [4.354, 2.448, 8.595], [2.32, 7.533, 7.678], [6.473, 6.124, 6.01], [8.878, 5.3, 6.257], [1.109, 0.936, 5.173], [4.191, 8.368, 9.449], [0.96, 6.769, 8.154], [9.624, 3.639, 8.427], [4.681, 8.892, 6.904], [5.628, 5.337, 7.161], [1.747, 1.957, 8.945], [3.78, 10.468, 5.094], [0.387, 8.713, 11.794], [6.604, 6.073, 13.372], [1.018, 9.891, 9.51], [5.491, 6.675, 21.556], [6.746, 3.173, 23.137], [8.432, 4.82, 18.102], [3.278, 1.222, 17.212], [8.214, 6.677, 21.743], [5.492, 3.174, 21.555], [5.454, 1.424, 23.512], [0.614, 10.29, 19.575], [5.452, 8.43, 23.512], [1.329, 5.009, 18.588], [2.667, 2.699, 15.65], [3.944, 5.337, 15.563], [0.199, 4.926, 23.504], [9.33, 8.425, 22.03], [5.262, 1.221, 12.536], [9.536, 8.462, 19.886], [9.958, 3.369, 17.826], [10.26, 6.882, 16.074], [8.423, 8.711, 18.16], [6.748, 10.172, 23.137], [6.431, 3.317, 15.016], [2.966, 3.176, 21.752], [5.494, 10.17, 21.554], [9.329, 4.925, 22.029], [0.2, 1.425, 23.505], [1.612, 1.415, 20.166], [8.216, 10.174, 21.744], [4.31, 5.004, 19.889], [8.582, 8.15, 16.173], [4.078, 8.428, 22.042], [8.208, 1.518, 15.777], [7.896, 8.423, 23.56], [2.641, 4.925, 23.564], [4.257, 8.436, 19.85], [5.453, 4.928, 23.512], [1.91, 2.52, 17.994], [7.893, 4.925, 23.556], [1.491, 10.174, 23.137], [9.601, 4.915, 19.892], [0.199, 8.425, 23.505], [2.511, 10.517, 15.557], [7.16, 10.604, 18.106], [5.459, 6.592, 19.322], [0.18, 2.582, 15.408], [0.672, 3.054, 19.578], [0.242, 6.669, 21.548], [6.884, 5.198, 19.323], [1.492, 6.673, 23.136], [6.748, 6.675, 23.137], [6.127, 9.584, 13.777], [4.698, 1.31, 19.794], [4.748, 2.628, 17.461], [9.329, 1.426, 22.031], [2.964, 10.178, 21.752], [2.64, 1.426, 23.567], [2.965, 6.677, 21.75], [0.239, 3.173, 21.55], [7.895, 1.424, 23.559], [4.08, 1.426, 22.043], [9.637, 1.514, 19.836], [6.375, 1.94, 16.395], [0.384, 6.661, 19.389], [5.556, 10.054, 19.323], [4.08, 4.928, 22.04], [9.322, 6.718, 18.056], [1.359, 1.304, 14.421], [1.603, 8.34, 19.796], [0.241, 10.17, 21.55], [8.212, 3.174, 21.743], [1.493, 3.175, 23.136], [2.638, 8.425, 23.565], [2.814, 8.521, 18.25], [8.875, 8.322, 13.434], [1.153, 5.394, 15.419], [4.42, 9.915, 17.647], [7.32, 3.023, 17.949], [2.451, 6.222, 13.892], [4.236, 9.761, 14.7], [8.945, 1.434, 17.781], [9.373, 2.45, 13.003], [1.161, 7.506, 17.397], [4.366, 3.431, 14.512], [8.69, 3.325, 14.755], [6.743, 8.252, 19.185], [2.035, 10.346, 18.137], [4.622, 7.895, 15.259], [4.852, 11.515, 15.445], [7.208, 7.767, 14.468], [9.026, 5.18, 16.028], [5.544, 3.329, 19.36], [3.986, 6.917, 17.734], [9.889, 10.081, 17.91], [1.228, 3.862, 16.684]]}, "run_times": ["melt and quench of 2 cells with the learned potential PET-MAD, 64 runs (165 atoms): 3,863 to 7,156 s each on 4 vCPUs (AMD EPYC).", "r²SCAN relaxation, 128 runs (165 atoms): 141 to 1,082 s each on 16 vCPUs (AMD EPYC, Intel Xeon).", "HSE06 single point, 4 runs (165 atoms): 471 to 678 s each on 16 vCPUs (AMD EPYC)."]}